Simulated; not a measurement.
{"formula": "CdMnO2Cl", "space_group": "P2_1/m", "property": "effective masses", "method": {"name": "r²SCAN+U without spin–orbit coupling or phonons, as the bare bands' conductivity masses, averaged over each edge's carriers at 300 K", "program": "The DFT code and BoltzTraP2 26.3.1", "known_error": "We have no test on magnets, whose masses depend strongly on the functional and the U."}, "notes": ["A carrier's mass is the harmonic mean over directions.", "The distance to the next band is the least at one k-point, among the states within 0.1 eV of the edge.", "The moments are held in their order, which a real crystal may have lost at 300 K. Another order, even of nearly the same energy, can halve or double a heavy mass.", "Values are capped at 50 mₑ. A heavier mass is only rough, and the interpolation's noise can make it far too light.", "These masses can depend strongly on the U, and with the same U two codes differed by a quarter in one of our tests. Real carriers in such a crystal may hop as small polarons, which are left out.", "The remaining notes are on the crystal's structure and ground state.", "In our tests on oxides, the gap in r²SCAN with a U missed measured ones by 0.5 eV on average, and was about as often too wide as too narrow.", "r²SCAN+U can choose the wrong magnetic order, or give one to a crystal that really has none."], "caution": "Some of these results are doubtful; see the notes after them.", "values": {"electron_mass_mₑ": 1.2, "electron_masses_by_direction_mₑ": {"along b": 0.41, "at 4° from a": "over 50", "at 4° from the normal to the ab plane": "over 50"}, "electron_density_of_states_mass_mₑ": 4.9, "effective_density_of_conduction_states_at_300_K_per_cm3": 2.7e+20, "distance_to_the_next_conduction_band_of_its_spin_eV": 0.13, "hole_mass_mₑ": 1.9, "hole_masses_by_direction_mₑ": {"along b": 0.63, "at 4° from [10−1]": "over 50", "at 9° from [101]": "over 50"}, "hole_density_of_states_mass_mₑ": 4.5, "effective_density_of_valence_states_at_300_K_per_cm3": 2.4e+20, "distance_to_the_next_valence_band_of_its_spin_eV": 0.14}, "structure": {"cell": {"a": 6.204, "b": 3.7, "c": 7.865, "beta": 101.24}, "sites": [["Cd", "2e", 0.2343, 0.25, 0.0828], ["Mn", "2e", 1.0005, 0.25, 0.6399], ["O", "2e", 0.0548, 0.25, 0.4061], ["O", "2e", 0.9266, 0.25, 0.8559], ["Cl", "2e", 0.4182, 0.25, 0.7994]], "relaxed_in": "r²SCAN+U (U = 1.7 eV on Mn)", "starting_structure": "a calculated one from the Alexandria database"}, "ground_state": {"method": "r²SCAN+U", "program": "dft", "energy_above_hull_meV_per_atom": 80, "magnetic_order": "antiferromagnetic"}, "notes_on_the_results": {"notes": ["Electrons: 0.41 mₑ along b, 400 at 4° from a and 1700 at 4° from the normal to the ab plane, with a harmonic mean of 1.22. Their density-of-states mass, with all bands and valleys, is 4.87 mₑ. At the edge's own wavevector, the next band of its spin lies 0.19 eV higher. Among the states within 0.1 eV of the edge, that vertical distance falls to about 0.13 eV.", "Holes: 0.63 mₑ along b, 89 at 4° from [10−1] and 180 at 9° from [101], with a harmonic mean of 1.86. Their density-of-states mass, with all bands and valleys, is 4.53 mₑ. At the edge's own wavevector, the next band of its spin lies 0.35 eV lower. Among the states within 0.1 eV of the edge, that vertical distance falls to about 0.14 eV.", "The gap of these bands, 1.86 eV, is well under HSE06's, 3.19, but HSE06 can overstate the gaps of such compounds, so either may be the nearer.", "The magnetic cell is twice as large as the crystal's primitive cell. That folds the bands, so the next band can be the same one, brought from another wavevector."]}, "run_times": {"this_property": ["r²SCAN+U single point with band energies, 7 runs (20 atoms, 120 k-points, spin-polarised): from 27 s (bands at 1 k-point) to 2.4 min (bands at 320 k-points) on 16 vCPUs, summing to 7.9 min.", "BoltzTraP2, band interpolation and Boltzmann transport (20 atoms, 12 bands, 721 irreducible k-points): 30 s on 4 vCPUs (Intel Xeon).", "Together these used 2.1 vCPU-hours."]}}